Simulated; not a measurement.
{"material": "NiBi₂ with Co on 1 of 8 Ni sites", "family": "alloyed compounds of solder joints and wire bonds", "design": {"compound": "NiBi2", "pad_additive": "Co", "pad_percent": 10, "solder_additive": "none", "solder_percent": 30}, "formula": "Ni7CoBi16", "started_from": "a measured structure of the plain compound (Clarke et al., Chemistry of Materials, 2019; Crystallography Open Database 4003075)", "space_group_of_that_start": "C2/m", "method": "r²SCAN, at 0 K, with the cell and atoms relaxed and without spin–orbit coupling", "check_against_measurements": {"summary": "For plain compounds the change of volume passed its check against diffraction, where differences between two missed by 1.6 percentage points (root mean square, 106 crystals), or 2.1 for those of Fe and Co (19). So did an additive's effect on it in alloys without Fe or Co, missing by 0.8 in 10 series. The heat was compared with calorimetry on 52 crystals, and on 11 additions, whose effects it missed by 3.7 kJ for each mole of atoms, against a bar of 2.5, and the energy above rivals is unchecked.", "properties": {"change of volume": {"bar": "missed, with an error in an additive's effect of 1.01 percentage points in alloys with Fe or Co, the only ones that missed, against a bar of 1 and 1.7 for predicting no change", "least_change_taken_as_resolved": "2.2 percentage points"}, "heat of reaction": {"bar": "missed, with an error in a change of 11 kJ for each mole of atoms, against a bar of 8 and 27 for predicting no change", "least_change_taken_as_resolved": "11.1 kJ/mol of atoms"}}}, "warnings": "The compound is in the lowest of the ordered structures that were tried, which isn't always the one that is known, and it may form only when hot or under pressure. Most measured compounds of Cu, Ni, Fe and Co give out more heat than is calculated, so a positive heat needn't mean that one doesn't form. The rivals are the elements and a list of binary compounds, calculated in the same way, with no solid solutions or ternary compounds. Phonons aren't tested.", "volume_change_on_forming_from_the_solid_elements_percent": -13.87, "heat_of_formation_kJ_per_mole_of_atoms": 4.61, "energy_above_its_rivals_kJ_per_mole_of_atoms": 4.61, "rivals_lowest_mixture_by_shares_of_the_atoms": {"Ni": 0.292, "Co": 0.042, "Bi": 0.667}, "largest_move_of_an_atom_on_relaxing_angstrom": 0.15, "largest_strain_of_the_cells_shape_percent": 1.5, "passes_the_test_of_stability": true, "test_of_stability": "On relaxing, no atom moves by over 0.6 Å and the cell's shape strains by at most 12%. The crystal also lies at most 5 kJ for each mole of atoms above its rivals, or, if the compound without additives already lies above its own rivals, at most 5 kJ more than that.", "volume_cubic_angstrom_per_atom": 24.188, "density_g_per_cm3": 10.908, "structure_before_relaxing": {"cell_angstrom": [[7.9981, 0.0, 0.0], [2.8402, 8.4933, 0.0], [1.8953, 3.6754, 8.6392]], "symbols": ["Co", "Ni", "Bi", "Bi", "Bi", "Bi", "Ni", "Ni", "Bi", "Bi", "Bi", "Bi", "Ni", "Ni", "Bi", "Bi", "Bi", "Bi", "Ni", "Ni", "Bi", "Bi", "Bi", "Bi"], "fractional_positions": [[0.59755, 0.6156, 0.24925], [0.15245, 0.8844, 0.50075], [0.77947, 0.57965, 0.95948], [0.97053, 0.92035, 0.79052], [0.91195, 0.7086, 0.21385], [0.83805, 0.7914, 0.53615], [0.09755, 0.6156, 0.74925], [0.65245, 0.8844, 0.00075], [0.27947, 0.57965, 0.45948], [0.47052, 0.92035, 0.29052], [0.41195, 0.7086, 0.71385], [0.33805, 0.7914, 0.03615], [0.34755, 0.1156, 0.99925], [0.90245, 0.3844, 0.25075], [0.52947, 0.07965, 0.70947], [0.72052, 0.42035, 0.54052], [0.66195, 0.2086, 0.96385], [0.58805, 0.2914, 0.28615], [0.84755, 0.1156, 0.49925], [0.40245, 0.3844, 0.75075], [0.02947, 0.07965, 0.20947], [0.22053, 0.42035, 0.04052], [0.16195, 0.2086, 0.46385], [0.08805, 0.2914, 0.78615]]}, "structure_after_relaxing": {"cell_angstrom": [[8.0667, 0.0558, -0.0025], [2.9236, 8.4413, -0.002], [1.9341, 3.6563, 8.5445]], "symbols": ["Co", "Ni", "Bi", "Bi", "Bi", "Bi", "Ni", "Ni", "Bi", "Bi", "Bi", "Bi", "Ni", "Ni", "Bi", "Bi", "Bi", "Bi", "Ni", "Ni", "Bi", "Bi", "Bi", "Bi"], "fractional_positions": [[0.59783, 0.61542, 0.24834], [0.15146, 0.8843, 0.50223], [0.7786, 0.58096, 0.9646], [0.96729, 0.9183, 0.78785], [0.89618, 0.70287, 0.21367], [0.85087, 0.79577, 0.53783], [0.09907, 0.61584, 0.7485], [0.65137, 0.88586, -0.00072], [0.28622, 0.58173, 0.45872], [0.46826, 0.91727, 0.28918], [0.40108, 0.703, 0.71275], [0.35084, 0.79544, 0.03843], [0.34856, 0.11587, 0.99871], [0.90311, 0.38217, 0.25139], [0.53286, 0.08316, 0.70982], [0.71714, 0.42003, 0.53773], [0.64966, 0.20512, 0.96271], [0.59853, 0.29794, 0.28731], [0.84825, 0.11612, 0.49839], [0.40081, 0.38411, 0.75182], [0.03443, 0.07993, 0.21171], [0.21755, 0.41836, 0.03798], [0.15086, 0.20342, 0.46385], [0.09915, 0.297, 0.78717]]}, "additives_sites": "One ordered arrangement, the lowest that the learned potential PET-MAD found on relaxing candidates. It also gave the starting volume.", "moments_from_a_parallel_start_bohr_magnetons": [0.87, -0.01, -0.0, 0.0, -0.01, -0.0, 0.01, 0.02, -0.0, -0.02, -0.0, -0.01, -0.0, 0.02, -0.0, -0.02, 0.0, -0.01, -0.0, -0.0, -0.0, -0.0, 0.0, -0.0], "unused_percentage": "Where the design's additive is \"none\", nothing is added, and the percentage beside it has no effect.", "run_times": ["search of arrangements with the learned potential PET-MAD (24 atoms): 14 s on 16 vCPUs (Intel Xeon).", "r²SCAN relaxation of the cell (24 atoms): 4,834 s on 16 vCPUs (AMD EPYC).", "r²SCAN relaxation of the cell (24 atoms): 3,177 s on 60 vCPUs (AMD EPYC)."]}